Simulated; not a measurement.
{"property": "XPS core-level shifts at a defect", "host": "monoclinic ZrO₂", "formula": "ZrO2", "space_group": "P2_1/c", "defect": "F on a site of O next to Si on a site of Zr", "symbol": "F_O–Si_Zr(+1)", "charge": 1, "series": ["Core-level shifts of Si in monoclinic ZrO₂", "Core-level shifts of F in monoclinic ZrO₂", "Core-level shifts of the host's atoms around a guest on a site of O next to Si on a site of Zr in monoclinic ZrO₂"], "method": "Every value is calculated by DFT, and not measured, in the plane-wave PAW program VASP 6.6.1. The cell has 144 sites, on a lattice from r²SCAN in our DFT code, with one mean-value k-point, a cutoff of 410 eV and the PAW files F, O, Si_GW and Zr_sv. The start is the lowest state of this charge in an earlier search of many sites, shapes and spins, in r²SCAN and HSE06. Its relaxation is in the meta-GGA r²SCAN, as a closed shell. That state's bonds, charges and core levels are used to choose at most three atoms, within 5.5 Å of the defect. On that structure, r²SCAN, the screened hybrid HSE06 and the GGA PBEsol give each one's binding energy as the difference of two total energies (ΔSCF), without and with a whole core hole. Its electron leaves the cell, the valence electrons relax, and the atoms and the other core electrons are held. The hole has no spin, and there is no spin–orbit coupling. Such an energy holds a constant of the PAW file, so only its shift is given, from a reference in the same supercell. Our own code aligns each cell with the perfect one by its far atoms' core levels, and takes out the potential of a charged defect's images, as Kumagai and Oba's point charges (Phys. Rev. B 89, 195205) in the crystal's calculated static permittivity. Bader charges are from critic2, with the smooth valence density summed in the whole density's basins, so they can differ from all-electron ones. The warm-ups start from neutral atoms' density, which in a charged cell draws a harmless warning from VASP's mixer (BRMIX).", "definitions": "A positive shift is to a higher binding energy. It's that between two peaks of one sample, with one Fermi level, in the limit of few defects. A defect that moves the Fermi level also moves all the peaks together, which isn't counted. A charged defect's own potential is counted, with no screening by free carriers or by a nearby defect of the other sign. The initial-state part is from the Kohn–Sham core level in the ground state, and the screening part is the rest, which is negative where the electrons screen the hole better than at the reference. The final state is the one that an SCF with a closed shell reached, and there are no satellites, widths or intensities. Few atoms lie beside a dilute defect, so a shift doesn't show that its peak could be seen. A small v is a vacancy.", "lab_check": "This method missed its lab check, whose mark was a mean miss of 25%. On 36 shifts of a host's atom with one or two known bonds changed, r²SCAN's mean miss was 0.63 eV, or 56% of the measured shifts' mean size (59% in HSE06 and 52% in PBEsol). Of the 34 that were measured at 0.3 eV or more, it gave 33 the right sign and 1 almost no shift, but it gave the smaller shift of Si–H in silicon the wrong sign. All are lines of O, C, Si, Ge or As, so no metal's line was checked, and none was measured at a lone defect in a bulk crystal. They are of the same bond at a surface, at an interface or in a film, where its strain, screening and charge differ. Our shift was too large in 13 of the 14 where our defect was charged (mostly O–H), and too small in 15 of the 22 where it was neutral. On 6 shifts between two forms of a guest, mostly in heavily doped or implanted samples, r²SCAN's mean miss was 2.55 eV (89%), with every sign right. Most of that miss is from two shifts in SiO₂ between forms of opposite charge, which it made about 2.5 times too large.", "known_error": "In our tests in r²SCAN, a cell about twice as large moved 35 shifts at 16 charged defects by a mean 0.02 eV (1.5% of their mean size) and at most 0.08, and 12 shifts at 6 neutral ones by a mean 0.04 eV (6%) and at most 0.15, at a deep defect in silicon. A cutoff of 600 eV with harder PAW files for the light elements moved 20 shifts by a mean 0.01 eV (0.7%). Like atoms' core levels in the perfect cells differ by up to 0.04 eV, and mostly by under 0.01, so a shift of under 0.1 eV means little. Searching 61 defects again, with three times the random moves, found a lower state at 7 of their 183 stable charges (4%).", "notes": ["In our tests on a few gas molecules, the frozen core of this PAW file for Si made Si 2p shifts about 10% larger than all-electron ΔSCF's in PySCF with bonds to F or Cl, and about 20% with bonds to O."], "lines": [{"line": "Si 2p", "atom": "Si1", "which": "the defect's own Si", "neighbours_in_r²SCAN": "5 O at 1.71 to 1.83 Å", "Bader_charge_in_r²SCAN_e": 3.18, "against": "the line of Si_Zr(0) in the same crystal", "shift_eV": {"r²SCAN": 0.41, "HSE06": 0.4, "PBEsol": 0.39}, "agreement_between_methods": "The three methods agree on the sign. They span 0.02 eV, or 5% of their mean size.", "parts_in_r²SCAN_eV": {"initial_state": 0.58, "screening": -0.17}, "alignment_and_images_included_in_r²SCAN_eV": 0.14, "reference_sites_in_r²SCAN": [{"neighbours": "4 O at 1.64 to 1.71 Å", "Bader_charge_e": 3.15}]}, {"line": "F 1s", "atom": "F2", "which": "the defect's own F", "neighbours_in_r²SCAN": "2 Zr at 2.15 to 2.24 Å, 3 O at 2.57 to 2.75 Å and 1 Si at 2.59 Å", "Bader_charge_in_r²SCAN_e": -0.8, "against": "the line of F_O(+1) in the same crystal", "shift_eV": {"r²SCAN": -1.08, "HSE06": -1.13, "PBEsol": -1.04}, "agreement_between_methods": "The three methods agree on the sign. They span 0.09 eV, or 8% of their mean size.", "parts_in_r²SCAN_eV": {"initial_state": -0.94, "screening": -0.14}, "alignment_and_images_included_in_r²SCAN_eV": -0.09, "reference_sites_in_r²SCAN": [{"neighbours": "3 Zr at 2.17 to 2.30 Å and 6 O at 2.50 to 2.80 Å", "Bader_charge_e": -0.8}]}, {"line": "O 1s", "atom": "O5", "which": "the O whose bonds the defect changes most, or one of several such, which is on or near a site of its own, 1.8 Å from the nearest part of the defect", "neighbours_in_r²SCAN": "1 Si at 1.78 Å and 3 Zr at 2.23 to 2.78 Å", "Bader_charge_in_r²SCAN_e": -1.47, "against": "the line of O on the same kind of site in the perfect crystal", "shift_eV": {"r²SCAN": 0.28, "HSE06": 0.24, "PBEsol": 0.25}, "shift_from_the_mean_line_of_all_its_sites_eV": {"r²SCAN": 0.51, "HSE06": 0.49, "PBEsol": 0.47}, "agreement_between_methods": "The three methods agree on the sign. They span 0.04 eV, or 16% of their mean size.", "parts_in_r²SCAN_eV": {"initial_state": 0.14, "screening": 0.14}, "alignment_and_images_included_in_r²SCAN_eV": 0.07, "reference_sites_in_r²SCAN": [{"is_this_atom's": true, "share": 0.5, "neighbours": "4 Zr at 2.15 to 2.27 Å", "Bader_charge_e": -1.36, "shift_from_the_mean_eV": 0.22}, {"share": 0.5, "neighbours": "3 Zr at 2.05 to 2.16 Å", "Bader_charge_e": -1.3, "shift_from_the_mean_eV": -0.22}]}], "structure_in_r²SCAN": {"shape": "One Si lies 0.63 Å from a 7-fold site of Zr, with 5 O at 1.71 to 1.83 Å. One F lies on a 3-fold site of O, with 2 Zr at 2.15 to 2.24 Å, 3 O at 2.57 to 2.75 Å and 1 Si at 2.59 Å. Those two atoms are 2.59 Å apart. The site of O that holds F is of kind 2 of 2, which has 3 Zr at 2.05 to 2.16 Å in the perfect crystal.", "largest_force_eV_per_Å": 0.03, "triplet_above_the_closed_shell_at_this_structure_and_k_point_eV": 4.27, "nearest_and_most_shifted_atoms": {"columns": "atom, x, y and z (Å from the defect's middle), Bader charge (e), and initial-state shift (eV; F 1s, O 1s, Si 2p and Zr 3d) from its own site in the perfect crystal, or for one of the defect's own atoms from its reference", "rows": ["Si1 -0.634 -0.961 0.592 +3.18 +0.58", "F2 0.634 0.961 -0.591 -0.80 -0.94", "O3 -1.551 -2.115 1.462 -1.49 +0.64", "O4 0.942 -1.671 0.462 -1.45 +0.32", "O5 -1.243 -1.665 -0.927 -1.47 +0.14", "O6 0.132 -0.035 1.926 -1.41 +0.46", "O7 -1.919 0.312 0.887 -1.46 +0.18", "Zr8 2.428 2.102 -0.290 +2.68 +0.33", "Zr9 -0.127 1.662 -2.578 +2.67 +0.04", "O10 1.601 2.760 -2.144 -1.30 +0.11", "O11 -1.758 0.757 -1.754 -1.28 -0.45", "O12 1.101 0.161 -3.227 -1.30 +0.10", "O13 1.175 3.534 0.450 -1.30 +0.18", "O14 3.002 0.579 1.097 -1.36 +0.20", "O15 -1.178 3.228 -1.287 -1.35 +0.05", "O16 3.461 0.522 -1.515 -1.36 +0.16", "Zr17 -0.934 1.578 2.702 +2.66 +0.28", "Zr18 2.311 -3.130 -0.288 +2.67 +0.29", "O19 3.409 -2.090 1.330 -1.35 +0.35"]}, "references": {"F_O(+1)": "One F lies on a 3-fold site of O, with 3 Zr at 2.17 to 2.30 Å and 6 O at 2.50 to 2.80 Å. The site of O that holds F is of kind 2 of 2, which has 3 Zr at 2.05 to 2.16 Å in the perfect crystal.", "Si_Zr(0)": "One Si lies 0.75 Å from a 7-fold site of Zr, with 4 O at 1.64 to 1.71 Å."}, "primitive_cell_Å": ["5.1534 0.0000 -0.0098", "0.0000 5.2249 0.0000", "-0.8617 0.0000 5.2606"], "supercell_matrix": [[-1, -2, -1], [1, -2, 1], [-2, 1, 1]], "nearest_image_Å": 12.5}, "run_times": ["r²SCAN relaxation in VASP, with core levels and a triplet's single point, 3 runs (144 atoms): 848 to 1,178 s each on 16 vCPUs (AMD EPYC, Intel Xeon).", "r²SCAN relaxation of the perfect cell in VASP, with core levels and Bader charges (144 atoms): 405 s on 16 vCPUs (AMD EPYC).", "r²SCAN single point in VASP, and its Bader charges in critic2, 4 runs (144 atoms): 243 to 312 s each on 16 vCPUs (AMD EPYC).", "r²SCAN single points without a core hole and with each, in VASP, from a semilocal warm-up, 4 runs (144 atoms): 260 to 892 s each on 16 vCPUs (AMD EPYC).", "HSE06 single point without a core hole, in VASP, from a semilocal warm-up, 4 runs (144 atoms): 938 to 1,397 s each on 16 vCPUs (AMD EPYC, Intel Xeon).", "HSE06 single point with a core hole, in VASP, from a semilocal warm-up, 7 runs (144 atoms): 846 to 1,271 s each on 16 vCPUs (AMD EPYC, Intel Xeon).", "PBEsol single points without a core hole and with each, in VASP, from a semilocal warm-up, 4 runs (144 atoms): 230 to 523 s each on 16 vCPUs (AMD EPYC, Intel Xeon).", "PBEsol single point without a core hole, in VASP, from a semilocal warm-up (144 atoms): 140 s on 16 vCPUs (AMD EPYC)."]}